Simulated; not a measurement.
{"formula": "ZnMn2O4", "space_group": "Fddd", "property": "band gap", "method": {"name": "HSE06, without phonons or spin–orbit coupling", "program": "dft", "known_error": "In our tests on 44 magnetic insulators of 3d metals, HSE06 missed the measured gap, mostly an edge of absorption, by 0.7 eV on average, and was usually too wide."}, "notes": ["HSE06's band edges were sought on its k-mesh, at points where the ground state's bands lie at or near their edges, and where its own levels pointed to a narrower gap. So a place that symmetry doesn't fix is usually taken from those bands, and is only rough.", "Excitations within a partly filled d shell can absorb light far below this gap.", "Coordinates of k are in the reciprocal axes of the conventional cell.", "The remaining notes are on the crystal's structure and ground state.", "r²SCAN+U can choose the wrong magnetic order, or give one to a crystal that really has none.", "With a U, an order of the d orbitals can distort a crystal far more than it really does."], "structure": {"origin_choice": 2, "cell": {"a": 8.056, "b": 8.125, "c": 9.265}, "sites": [["Zn", "8a", 0.125, 0.125, 0.125], ["Mn", "16d", 0.5, 0.5, 0.5], ["O", "32h", 0.0115, 0.0123, 0.7454]], "relaxed_in": "r²SCAN+U (U = 1.7 eV on Mn)", "starting_structure": "a calculated one from the Materials Project"}, "values": {"band_gap_eV": 2.93, "gap_type": "indirect", "valence_top_at": "near k = (0.04, 0.66, 0.43)", "conduction_bottom_at": "near k = (0.99, 0, 0.29)", "least_direct_gap_eV": 3.02, "least_direct_gap_at": "near k = (0, 0.95, 0.55)", "sizes_of_the_largest_moments_within_atomic_spheres_μB": {"Mn": 3.33}}, "measured": ["Measured on ZnMn2O4 (spinel, I41/amd): band gap 1.7 eV (p-type)."], "ground_state": {"method": "r²SCAN+U", "program": "dft", "energy_above_hull_meV_per_atom": 0, "band_gap_eV": 1.48, "magnetic_order": "antiferromagnetic"}, "notes_on_the_results": {"notes": ["The remaining notes are on the crystal's structure and ground state.", "The crystal's structure is within 0.1 Å of space group I4_1/amd.", "The crystal's relaxation began in space group Fd-3m with 14 atoms in the primitive cell, and didn't keep that symmetry."]}, "run_times": {"this_property": ["HSE06 single point with band energies (14 atoms, 4×4×4 k-mesh, bands at 5 k-points, spin-polarised): 42 s on 16 vCPUs (Intel Xeon)."]}}